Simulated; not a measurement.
{"formula": "C14H26Cu2N4O10", "space_group": "P-1", "property": "band gap and magnetic moments under pressure", "method": {"name": "r²SCAN+rVV10, from cells of slightly less and more volume with the shape and atoms relaxed, at 0 K", "program": "dft", "known_error": "In our tests of r²SCAN on nine mostly stiff crystals without moments, the gap's dE/d ln V was on average 1.0 eV from the measured one and its dE/dP 7 meV per GPa, though a soft crystal's error per GPa can be many times that, and those tests say nothing of a magnet's slopes."}, "notes": ["The remaining notes are on the crystal's structure and ground state.", "r²SCAN binds monovalent Cu in oxides too weakly against divalent Cu and the metal, by about 0.1 eV for each Cu atom in our test against measurement. So it makes Cu₂O unstable against CuO and Cu, though the real one is stable.", "Without a U, the gap in r²SCAN+rVV10 of a compound with moments on an open d shell can be several times too narrow.", "r²SCAN+rVV10 can choose the wrong magnetic order, or give one to a crystal that really has none."], "caution": "The crystal's structure or ground state is in some doubt; see the notes after the results.", "values": {"gap_slope_with_pressure_meV_per_GPa": -224, "gap_slope_with_log_volume_eV": 4.03, "least_direct_gap_slope_with_log_volume_eV": 4.01, "log_moment_slope_with_log_volume": null, "hydrostatic_bulk_modulus_GPa": 18.0}, "structure": {"cell": {"a": 7.357, "b": 8.605, "c": 8.788, "alpha": 100.45, "beta": 93.25, "gamma": 114.87}, "sites": [["N", "2i", 0.1063, 0.8751, 0.1259], ["N", "2i", 0.3428, 0.5329, 0.1707], ["H", "2i", 0.0169, 0.2286, 0.8539], ["H", "2i", 0.104, 0.2881, 0.5859], ["H", "2i", 0.1744, 0.8242, 0.0464], ["H", "2i", 0.1706, 0.0173, 0.3598], ["H", "2i", 0.2249, 0.4121, 0.166], ["H", "2i", 0.282, 0.6093, 0.1353], ["H", "2i", 0.3099, 0.8941, 0.32], ["H", "2i", 0.3004, 0.1202, 0.853], ["H", "2i", 0.3452, 0.6354, 0.4108], ["H", "2i", 0.3743, 0.0883, 0.25], ["H", "2i", 0.4581, 0.1877, 0.0091], ["H", "2i", 0.4216, 0.2652, 0.661], ["H", "2i", 0.4956, 0.5206, 0.373], ["Cu", "1a", 0, 0, 0], ["Cu", "1e", 0.5, 0.5, 0], ["C", "2i", 0.0464, 0.6614, 0.6021], ["C", "2i", 0.056, 0.3799, 0.5482], ["C", "2i", 0.0787, 0.8311, 0.7091], ["C", "2i", 0.1043, 0.5403, 0.6509], ["C", "2i", 0.2321, 0.586, 0.8064], ["C", "2i", 0.2484, 0.974, 0.2723], ["C", "2i", 0.4461, 0.6112, 0.3333], ["O", "2i", 0.0346, 0.1885, 0.1842], ["O", "2i", 0.1981, 0.9727, 0.6819], ["O", "2i", 0.26, 0.4617, 0.8461], ["O", "2i", 0.3072, 0.7419, 0.884], ["O", "2i", 0.3351, 0.1897, 0.9622]], "relaxed_in": "r²SCAN+rVV10", "starting_structure": "a measured one from the Crystallography Open Database"}, "ground_state": {"method": "r²SCAN+rVV10", "program": "dft", "energy_above_hull_meV_per_atom": 142, "band_gap_eV": 1.28, "magnetic_order": "ferromagnetic", "kind_of_order_is_decided_in_this_method": false}, "notes_on_the_results": {"notes": ["With 2% less and more volume (steps of 0.02 in ln V), and the shape and atoms relaxed, in the same magnetic order, the pressure changes by +0.38 and −0.34 GPa, which is a bulk modulus of 18.0 GPa. Each 1% of volume changes a by 0.67%, b by 0.44% and c by 0.06%, and the angles too.", "The r²SCAN+rVV10 gap changes by −77 meV when squeezed and by +85 meV when stretched, so dE/d ln V is 4.03 eV and dE/dP is −223.7 meV per GPa.", "The gap stays direct, so the least direct gap has nearly the same slope.", "The moments are too weak for a slope, at 0.040 μB per atom. From the squeezed cell to the stretched one, the integral of the spin density's size is 0.040, 0.040 and 0.040 μB per atom.", "The remaining notes are on the crystal's structure and ground state.", "The magnetic order is undecided, since the lowest states are too close to rank with confidence."]}, "run_times": {"this_property": ["r²SCAN+rVV10 relaxation in a fixed cell, 11 runs (56 atoms, 96 k-points, spin-polarised): from 55 s (1 step) to 4.5 min (9 steps) on 16 vCPUs (AMD EPYC), summing to 28 min.", "r²SCAN+rVV10 single point with band energies, 3 runs (56 atoms, 96 k-points, bands at 54 k-points, spin-polarised): 56 to 60 s each on 16 vCPUs (AMD EPYC), summing to 2.9 min.", "Together these used 8.3 vCPU-hours."]}}